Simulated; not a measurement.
{"formula": "PuPtHg", "space_group": "Cmcm", "property": "plasma frequency and Fermi velocity", "method": {"name": "r²SCAN", "program": "The DFT code and BoltzTraP2 26.3.1", "known_error": "In our tests on 28 metals, its plasma frequencies missed the measured ones by 13% in the median and were mostly too high, most of all in the magnets Fe and FeSn, at 1.7 and 2.6 times the measured."}, "notes": ["BoltzTraP2 interpolated the bands from 3060 irreducible k-points. The sums over the Fermi surface are at 300 K, without spin–orbit coupling, averaged over magnetic domains. The plasma frequency is Drude's, unscreened. All electrons are taken to have one mean free path λ, which isn't calculated. Correlations that make electrons heavier are left out.", "In reality an actinide's 5f bands are much changed by spin–orbit coupling and by correlation, which are left out, so these figures are only a rough guide wherever those bands reach the Fermi level.", "These are the figures of the magnetic order that is given, and can change much with that order.", "The remaining notes are on the crystal's structure and ground state.", "A partly filled 5f shell has several states in r²SCAN, and a calculation can end in one that is up to 0.1 eV per atom above the lowest, with another gap and another ranking of the magnetic orders. In our tests, r²SCAN's volumes for metals with moments on plutonium ran from 6% too small to 10% too large.", "The ground state's moments on plutonium are the spins alone, without the orbital moments that spin–orbit coupling brings. The real moments on plutonium, and their order, may be quite different, and in many such metals they vanish.", "DFT can miss strong correlation in the 5f bands of plutonium, so the real states at the Fermi level may be quite different.", "r²SCAN can give a metal moments that are too large, or that the real one lacks, and can choose the wrong order."], "structure": {"cell": {"a": 3.824, "b": 17.569, "c": 4.121}, "sites": [["Pu", "4c", 0, 0.0994, 0.25], ["Pt", "4c", 0, 0.4465, 0.25], ["Hg", "4c", 0, 0.288, 0.25]], "relaxed_in": "r²SCAN", "starting_structure": "a calculated one from the Alexandria database"}, "values": {"plasma_frequency_eV": 3.02, "rms_fermi_velocity_1e5_m_per_s": 3.55, "resistivity_times_mean_free_path_1e-16_ohm_m2": 21.6, "lowest_plasma_frequency_eV": 2.65, "highest_plasma_frequency_eV": 3.31, "resistivity_times_mean_free_path_along_best_axis_1e-16_ohm_m2": 19.0, "resistivity_times_mean_free_path_along_worst_axis_1e-16_ohm_m2": 24.5}, "ground_state": {"method": "r²SCAN", "program": "dft", "energy_above_hull_meV_per_atom": 0, "magnetic_order": "antiferromagnetic"}, "notes_on_the_results": {"notes": ["The plasma frequency is 3.31 eV along c, 3.05 along a and 2.65 along b, with a root mean square of 3.02. On their own k-mesh, these sums have 0.64 states per eV and atom at the Fermi level.", "The resistivity times λ is 19.0 × 10⁻¹⁶ Ω m² along c, 22.1 along a and 24.5 along b, with a harmonic mean of 21.6."]}, "run_times": {"this_property": ["r²SCAN single point with band energies, 14 runs (12 atoms, 400 k-points, spin-polarised): from 5.2 min to 13 min (both of those: bands at 510 k-points) on 16 vCPUs, summing to 2.2 h.", "BoltzTraP2, band interpolation and Boltzmann transport, 4 runs (12 atoms, 18 bands): from 3 s (142 irreducible k-points) to 39 s (3,060 irreducible k-points) on 4 vCPUs, summing to 55 s.", "Together these used 35 vCPU-hours."]}}